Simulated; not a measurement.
{"material": "amorphous SiO₂/largely crystalline HfO₂ with an oxide layer of 75% Ce and 25% Gd", "family": "dipole layers between amorphous silica and largely crystalline hafnia", "design": {"dopant": "Ce", "codopant": "Gd", "share": 25}, "added_cations_1e14_per_cm2": {"Ce": 5.44, "Gd": 1.81}, "method": "Learned potentials made this structure. NEP89 quenched the two films, and PET-MAD relaxed them, and then, with every mass set to 25 u, melted the middle of the stack at 5000 K, held it at 3200 K for 4.5 ps, cooled it to 1400 K in 9 ps and then to 100 K, and relaxed it. r²SCAN in VASP at 420 eV (PAW, Γ point, dipole correction) then relaxed it for up to 12 steps, towards 0.12 eV/Å. Atoms tagged 0 stayed where the potentials put them, and those tagged 2 moved as one body. A threshold shift is the vacuum step of a blank, which is the same stack with a layer of HfO₂, less this stack's. The learned potential is poor for open 4f shells, so it melted Y in place of Gd, and only the DFT relaxation tells the two apart. There Gd is trivalent, with its 4f electrons held in the core, so their levels are left out of the gap. Our DFT code has no PAW file of Eu, Gd or Yb with 4f in the core, so VASP calculated these cells. The undoped ones are our DFT code's.", "check_against_measurements": "This method missed its check: for six elements, differences between mean shifts were 0.32 V off, where 0.25 was allowed and predicting no change gives 0.44. That supports a large change's direction, and not its size. The other quantities are unchecked. No measured shift was compared for Ce. Measured with Gd alone, in other stacks: about −0.35 V from a cap of unknown dose, though +0.11 V without the gate's silicon overlayer (Caraveo-Frescas et al., Applied Physics Letters, 2012).", "limits": "There is no silicon channel, gate metal or fixed charge, and the layer was put at the interface by hand. The potentials have no explicit long-range electrostatics. PET-MAD's energies favour large dipoles more than r²SCAN's do, so it probably exaggerates differences between layers. The slab's free faces can set its gap. The melt's height is fixed by an assumed volume for each oxide, which the added thickness mostly repeats.", "note": "This is one small glass. Its step scatters from glass to glass by 0.6 to 1.2 V, depending on the layer, so only the mean of many is a prediction. A state's shares are of its weight inside VASP's PAW spheres, and another division would give other shares.", "zero_of_the_shifts": "The blank only adds HfO₂ to HfO₂, which should shift nothing, yet its vacuum step lies 0.26 ± 0.05 V from that of the stack with no layer, for an unknown cause. So the zero of these shifts is unsure by about that much, and those from the blank were mostly more negative than the measured ones.", "threshold_shift_of_all_cells_V": {"mean": -0.508, "standard_error": 0.065, "cells": 121, "mean_from_the_stack_with_no_layer": -0.233}, "r2SCAN": {"vacuum_step_hafnia_less_silica_eV": -1.397, "slab_gap_eV": 1.578, "highest_filled_state_shares": {"O": 0.9, "Si": 0.0, "Hf": 0.07, "Ce": 0.03, "Gd": 0.01}, "lowest_empty_state_shares": {"O": 0.01, "Si": 0.0, "Hf": 0.0, "Ce": 0.99, "Gd": 0.0}, "threshold_shift_V": 0.031, "largest_force_left_eV_per_angstrom": 0.075, "dopants": {"Ce": {"effective_coordination_number": 4.69, "oxygen_bond_angstrom": 2.227, "share_of_its_oxygens_on_Si": 0.33, "share_of_its_oxygens_on_Hf": 0.56}, "Gd": {"effective_coordination_number": 5.16, "oxygen_bond_angstrom": 2.305, "share_of_its_oxygens_on_Si": 0.25, "share_of_its_oxygens_on_Hf": 0.58}}, "Si_O_Si_bridges": 41, "oxygens_on_one_Si": 14, "O_O_bonds": 0}, "structure_from_the_learned_potentials": {"cell_angstrom": [10.5, 10.5, 30.0], "elements": "O O O O O Si Si O Si Si Si Si O O O O O O Si O O O Si O Si Si O Si Si O O O O O O Si O O O O Si O O O O Si Si Si O O O Si Si Si O O O O O O O Si O O O Si O O Si Si O O Hf O O O Hf Hf O O O O Hf O O Hf O O Hf O Hf O O O Hf O O O O O Hf Hf O O O O O O O Hf O O O O O O O Hf Hf Hf Hf O O O O O Hf O O Hf Hf O O Hf Hf O O Hf Hf O Hf Hf O O O Ce O Ce Gd Gd O O O O O Ce O O O Ce O Ce O Ce O O O", "tags": "00011101110100101100001110110011101000110001010010101100001001111000111112211211212111211122221112222112222221121112112221112222221211211211122111111111111111111111111", "positions_angstrom": [[0.65, 7.372, 8.91], [7.923, 1.244, 9.139], [8.606, 9.774, 6.126], [0.836, 1.422, 11.426], [2.768, 10.094, 11.249], [7.504, 7.024, 10.293], [7.054, 9.508, 6.569], [7.102, 5.722, 11.204], [8.215, 2.817, 9.483], [6.084, 4.444, 11.289], [3.577, 5.791, 7.501], [3.149, 9.256, 12.594], [9.646, 9.429, 8.434], [1.666, 3.479, 5.574], [9.026, 7.561, 10.432], [0.365, 2.667, 7.672], [10.432, 3.561, 12.528], [2.385, 6.073, 11.532], [6.63, 6.561, 7.304], [2.725, 1.775, 7.196], [2.504, 6.864, 6.902], [7.392, 6.573, 8.749], [4.124, 0.566, 14.993], [8.544, 3.976, 14.319], [9.345, 1.51, 15.896], [6.426, 0.661, 8.876], [5.674, 0.658, 10.301], [9.266, 2.83, 13.402], [10.016, 9.482, 6.866], [9.395, 3.806, 5.801], [3.924, 7.38, 16.45], [9.675, 3.063, 10.138], [4.497, 8.383, 12.432], [0.58, 0.2, 6.683], [6.562, 8.196, 10.865], [1.262, 1.297, 7.685], [8.175, 3.65, 8.114], [7.003, 2.709, 5.875], [6.894, 3.303, 10.379], [4.539, 4.652, 10.746], [0.353, 3.848, 6.526], [1.536, 0.612, 9.114], [5.041, 6.431, 7.593], [9.957, 1.774, 14.42], [3.737, 4.37, 6.755], [1.731, 6.616, 12.951], [5.783, 1.675, 6.184], [3.136, 2.977, 6.19], [6.871, 8.713, 17.232], [4.432, 2.27, 5.457], [6.526, 10.011, 12.853], [7.929, 3.869, 6.528], [2.928, 4.972, 10.488], [1.373, 0.123, 10.638], [6.676, 9.743, 8.142], [6.801, 7.912, 6.399], [5.627, 1.62, 7.819], [6.175, 0.134, 5.742], [0.101, 6.465, 13.005], [0.434, 5.36, 7.142], [0.163, 8.031, 6.449], [10.14, 8.424, 9.629], [0.339, 9.381, 10.719], [5.971, 3.782, 12.755], [3.138, 5.101, 18.678], [0.928, 6.899, 7.355], [2.892, 5.455, 8.932], [7.207, 5.324, 6.417], [6.117, 8.514, 12.403], [0.481, 2.977, 11.118], [1.844, 3.721, 10.604], [7.85, 0.818, 18.633], [3.932, 3.477, 17.77], [1.553, 0.132, 22.53], [10.297, 8.237, 24.54], [4.98, 10.302, 18.501], [7.022, 7.815, 19.081], [3.3, 1.549, 23.013], [3.013, 9.326, 20.191], [8.914, 8.826, 18.964], [6.802, 0.179, 24.485], [3.443, 4.034, 21.021], [10.298, 6.797, 23.016], [3.429, 1.236, 20.926], [8.938, 8.13, 15.294], [8.748, 5.469, 20.391], [5.049, 7.912, 22.726], [7.744, 1.308, 15.851], [1.615, 0.563, 20.253], [2.019, 2.353, 18.952], [5.05, 9.385, 24.115], [8.56, 5.383, 22.53], [3.299, 0.18, 24.486], [8.546, 7.909, 22.728], [6.477, 0.229, 17.122], [10.275, 1.39, 20.801], [6.887, 6.408, 20.794], [6.796, 8.238, 24.543], [5.049, 2.663, 22.723], [6.801, 5.428, 24.485], [5.05, 4.135, 24.114], [1.381, 1.698, 17.114], [5.521, 2.094, 17.42], [10.302, 5.428, 24.49], [3.3, 5.43, 24.488], [3.3, 8.239, 24.541], [8.56, 0.132, 22.53], [1.552, 5.382, 22.531], [10.302, 0.177, 24.488], [1.492, 7.905, 20.346], [2.243, 3.489, 16.618], [8.55, 2.66, 22.728], [3.073, 6.67, 20.931], [0.237, 9.456, 20.557], [8.15, 3.652, 20.224], [1.549, 7.91, 22.73], [10.432, 6.58, 20.922], [4.732, 5.629, 20.235], [3.298, 6.8, 23.015], [6.797, 6.799, 23.016], [1.55, 9.385, 24.116], [10.242, 0.32, 16.512], [10.01, 2.745, 16.822], [1.526, 8.48, 16.104], [5.054, 0.136, 22.53], [10.301, 2.988, 24.537], [8.55, 9.384, 24.115], [6.798, 2.989, 24.539], [1.552, 2.66, 22.726], [1.552, 4.134, 24.115], [8.767, 10.328, 20.273], [3.302, 2.988, 24.54], [6.832, 9.306, 20.469], [6.904, 2.648, 19.154], [6.799, 1.55, 23.015], [10.325, 4.635, 19.079], [5.402, 3.988, 19.26], [8.553, 4.134, 24.115], [4.963, 10.392, 20.481], [10.346, 5.936, 16.226], [9.3, 4.705, 17.392], [10.301, 1.547, 23.014], [5.051, 5.385, 22.529], [8.282, 6.207, 18.534], [2.978, 0.849, 16.139], [10.193, 8.484, 16.969], [5.082, 1.774, 14.486], [3.168, 9.009, 17.526], [2.247, 5.866, 16.288], [5.919, 7.571, 15.597], [7.588, 3.657, 17.391], [8.194, 1.999, 12.523], [1.489, 7.533, 18.439], [4.698, 4.537, 16.286], [7.233, 5.783, 15.651], [1.697, 4.31, 20.348], [6.728, 7.497, 13.51], [6.446, 1.406, 20.777], [1.538, 10.471, 18.293], [6.427, 3.644, 15.462], [5.127, 7.191, 19.018], [6.162, 1.478, 12.252], [3.405, 10.406, 13.707], [8.882, 6.363, 14.199], [1.983, 8.234, 12.971], [5.087, 9.932, 15.729], [2.395, 5.896, 14.21]]}, "structure_after_r2SCAN": {"cell_angstrom": [10.5, 10.5, 30.0], "elements": "O O O O O Si Si O Si Si Si Si O O O O O O Si O O O Si O Si Si O Si Si O O O O O O Si O O O O Si O O O O Si Si Si O O O Si Si Si O O O O O O O Si O O O Si O O Si Si O O Hf O O O Hf Hf O O O O Hf O O Hf O O Hf O Hf O O O Hf O O O O O Hf Hf O O O O O O O Hf O O O O O O O Hf Hf Hf Hf O O O O O Hf O O Hf Hf O O Hf Hf O O Hf Hf O Hf Hf O O O Ce O Ce Gd Gd O O O O O Ce O O O Ce O Ce O Ce O O O", "tags": "00011101110100101100001110110011101000110001010010101100001001111000111112211211212111211122221112222112222221121112112221112222221211211211122111111111111111111111111", "positions_angstrom": [[0.65, 7.372, 8.91], [7.923, 1.244, 9.139], [8.606, 9.774, 6.126], [0.864, 1.419, 11.423], [2.792, 10.078, 11.231], [7.525, 7.028, 10.276], [7.054, 9.508, 6.569], [7.124, 5.728, 11.185], [8.236, 2.815, 9.48], [6.116, 4.447, 11.289], [3.577, 5.791, 7.501], [3.201, 9.252, 12.57], [9.646, 9.429, 8.434], [1.666, 3.479, 5.574], [9.042, 7.561, 10.433], [0.365, 2.667, 7.672], [10.474, 3.548, 12.529], [2.461, 6.081, 11.515], [6.63, 6.561, 7.304], [2.725, 1.775, 7.196], [2.504, 6.864, 6.902], [7.392, 6.573, 8.749], [4.212, 0.535, 14.959], [8.672, 3.897, 14.394], [9.431, 1.379, 15.842], [6.426, 0.661, 8.876], [5.673, 0.654, 10.3], [9.349, 2.775, 13.413], [10.016, 9.482, 6.866], [9.395, 3.806, 5.801], [4.047, 7.299, 16.393], [9.694, 3.057, 10.138], [4.562, 8.398, 12.413], [0.58, 0.2, 6.683], [6.576, 8.216, 10.796], [1.262, 1.297, 7.685], [8.175, 3.65, 8.114], [7.003, 2.709, 5.875], [6.925, 3.293, 10.396], [4.57, 4.615, 10.745], [0.353, 3.848, 6.526], [1.536, 0.612, 9.114], [5.041, 6.431, 7.593], [10.051, 1.664, 14.368], [3.737, 4.37, 6.755], [1.818, 6.597, 12.939], [5.783, 1.675, 6.184], [3.136, 2.977, 6.19], [6.955, 8.644, 17.201], [4.432, 2.27, 5.457], [6.59, 10.022, 12.804], [7.929, 3.869, 6.528], [2.963, 4.961, 10.478], [1.392, 0.116, 10.635], [6.676, 9.743, 8.142], [6.801, 7.912, 6.399], [5.627, 1.62, 7.819], [6.175, 0.134, 5.742], [0.19, 6.441, 12.967], [0.434, 5.36, 7.142], [0.163, 8.031, 6.449], [10.152, 8.431, 9.63], [0.356, 9.378, 10.723], [6.047, 3.812, 12.773], [3.268, 4.975, 18.627], [0.928, 6.899, 7.355], [2.892, 5.455, 8.932], [7.207, 5.324, 6.417], [6.18, 8.528, 12.341], [0.511, 2.973, 11.108], [1.87, 3.721, 10.604], [7.965, 0.719, 18.563], [4.016, 3.313, 17.754], [1.671, -0.004, 22.42], [10.416, 8.101, 24.43], [5.062, 10.181, 18.431], [7.124, 7.693, 19.018], [3.418, 1.413, 22.903], [3.12, 9.201, 20.102], [9.005, 8.705, 18.897], [6.92, 0.043, 24.375], [3.568, 3.91, 20.939], [10.416, 6.661, 22.906], [3.549, 1.1, 20.833], [8.952, 7.997, 15.292], [8.862, 5.369, 20.294], [5.167, 7.776, 22.616], [7.829, 1.192, 15.801], [1.731, 0.424, 20.177], [2.152, 2.215, 18.895], [5.168, 9.249, 24.005], [8.679, 5.248, 22.42], [3.418, 0.044, 24.376], [8.665, 7.774, 22.618], [6.58, 0.139, 17.095], [10.392, 1.254, 20.704], [7.014, 6.298, 20.705], [6.914, 8.102, 24.433], [5.167, 2.527, 22.613], [6.919, 5.292, 24.375], [5.168, 3.999, 24.004], [1.46, 1.594, 17.069], [5.619, 1.971, 17.407], [10.421, 5.292, 24.38], [3.418, 5.294, 24.378], [3.419, 8.104, 24.431], [8.679, -0.004, 22.42], [1.67, 5.246, 22.421], [10.42, 0.042, 24.378], [1.614, 7.781, 20.276], [2.284, 3.388, 16.625], [8.668, 2.525, 22.618], [3.196, 6.548, 20.836], [0.354, 9.324, 20.442], [8.292, 3.55, 20.109], [1.667, 7.774, 22.62], [10.553, 6.456, 20.822], [4.841, 5.507, 20.147], [3.416, 6.664, 22.905], [6.915, 6.663, 22.906], [1.668, 9.249, 24.006], [10.337, 0.189, 16.448], [10.085, 2.612, 16.778], [1.626, 8.368, 16.068], [5.173, 0.0, 22.42], [10.42, 2.852, 24.427], [8.668, 9.248, 24.005], [6.916, 2.853, 24.429], [1.671, 2.524, 22.616], [1.67, 3.998, 24.005], [8.872, 10.211, 20.194], [3.42, 2.852, 24.43], [6.942, 9.194, 20.383], [7.02, 2.556, 19.082], [6.917, 1.415, 22.904], [10.441, 4.536, 18.987], [5.512, 3.866, 19.191], [8.671, 3.998, 24.005], [5.078, 10.271, 20.402], [10.402, 5.836, 16.161], [9.406, 4.573, 17.321], [10.419, 1.411, 22.904], [5.169, 5.249, 22.419], [8.388, 6.098, 18.438], [3.086, 0.809, 16.118], [10.292, 8.356, 16.94], [5.145, 1.76, 14.444], [3.286, 8.906, 17.489], [2.349, 5.746, 16.288], [6.034, 7.561, 15.498], [7.669, 3.587, 17.314], [8.226, 2.012, 12.543], [1.61, 7.383, 18.377], [4.732, 4.369, 16.254], [7.204, 5.686, 15.494], [1.809, 4.205, 20.262], [6.839, 7.488, 13.389], [6.561, 1.295, 20.679], [1.637, 10.348, 18.216], [6.488, 3.586, 15.393], [5.235, 7.083, 18.948], [6.19, 1.485, 12.234], [3.467, 10.411, 13.671], [8.954, 6.28, 14.126], [2.062, 8.217, 12.987], [5.193, 9.905, 15.664], [2.49, 5.85, 14.176]]}, "run_times": ["melt and quench of 2 cells with the learned potential PET-MAD, 64 runs (167 atoms): 2,707 to 6,148 s each on 4 vCPUs (AMD EPYC, Intel Xeon).", "r²SCAN relaxation in VASP, 127 runs (167 atoms): 1,610 to 22,745 s each on 16 vCPUs (AMD EPYC, Intel Xeon).", "HSE06 single point in VASP, 4 runs (167 atoms): 1,684 to 2,945 s each on 16 vCPUs (AMD EPYC, Intel Xeon).", "r²SCAN relaxation in VASP, with no result as it passed its time limit: 24,004 s on 16 vCPUs (Intel Xeon)."]}